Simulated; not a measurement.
{"formula": "Cs2AsTe3", "space_group": "P2_1/c", "property": "orbital make-up of the electronic states", "method": {"name": "r²SCAN+rVV10, with Löwdin's projections of the states", "program": "our DFT code", "known_error": "In our tests on 61 crystals, our DFT code and VASP agreed within 0.05 eV on a centre and 1 point on a share nine times in ten, but another choice of orbitals often changes a share by 10 to 60% of itself, and typically moves a centre by 0.1 eV, or by 0.3 for an early metal's d and 0.7 for a metal's p."}, "notes": ["Our DFT code projects the states on free atoms' orbitals, made orthogonal by Löwdin's method, and our own script averages over energy, so counts and shares are approximate.", "A shell's centre is the mean energy of the middle 80% of its filled states, over all its element's atoms, and its marks are the means around their 10% and 90% points. Its count includes its share of the bonds, so a formally empty shell has one too.", "Energies are from the valence-band top, and states are counted down to −17 eV. A shell may have gaps between its marks, so its centre is a mean and needn't be a level. Weight in a distant band can pull a mark far out, and the centre too.", "The shares of the highest filled and the lowest empty state are means over any states that are degenerate with them. Those within 0.3 eV can differ, since a flatter band nearby can outweigh that state.", "The rest of the states lies in shells that aren't named, such as most elements' outer s, or in no orbital, as between the atoms. Most metals' empty p shells aren't projected on, so their neighbours' counts and shares take in part of that weight.", "The empty d shell of Cs isn't projected on, so the other atoms' shares take in part of that weight.", "These states are calculated without spin–orbit coupling, which would split Cs 5p and Te 5p.", "The remaining notes are on the crystal's structure and ground state.", "Without spin–orbit coupling, a narrow gap in r²SCAN+rVV10 of a compound of Sb, Te, Hg or Tl can be too wide as well as too narrow."], "structure": {"cell": {"a": 10.765, "b": 9.447, "c": 11.317, "beta": 118.61}, "sites": [["Cs", "4e", 0.2322, 0.1083, 0.0296], ["Cs", "4e", 0.2464, 0.5909, 0.2031], ["As", "4e", 0.4559, 0.6015, 0.9256], ["Te", "4e", 0.0263, 0.7254, 0.8375], ["Te", "4e", 0.1916, 0.0039, 0.3475], ["Te", "4e", 0.4992, 0.7163, 0.6099]], "relaxed_in": "r²SCAN+rVV10", "starting_structure": "a calculated one from the Materials Project"}, "values": {"filled_shells": {"Cs 5p": {"electrons_per_atom": 6.0, "centre_eV": -8.68, "lower_mark_eV": -8.9, "upper_mark_eV": -8.4}, "As 4s": {"electrons_per_atom": 1.8, "centre_eV": -10.73, "lower_mark_eV": -13.5, "upper_mark_eV": -4.8}, "As 4p": {"electrons_per_atom": 3.2, "centre_eV": -3.49, "lower_mark_eV": -8.9, "upper_mark_eV": -0.9}, "Te 5s": {"electrons_per_atom": 1.9, "centre_eV": -10.45, "lower_mark_eV": -12.5, "upper_mark_eV": -7.3}, "Te 5p": {"electrons_per_atom": 4.5, "centre_eV": -1.86, "lower_mark_eV": -4.9, "upper_mark_eV": -0.4}}, "shares_within_0.3_eV_of_the_valence_band_top_percent": {"Te 5p": 81, "As 4p": 12, "Te 5s": 1, "As 4s": 1, "the rest": 5}, "shares_within_0.3_eV_of_the_conduction_band_bottom_percent": {"Te 5p": 65, "As 4p": 19, "Te 5s": 7, "As 4s": 2, "the rest": 7}, "shares_of_the_highest_filled_state_percent": {"Te 5p": 65, "As 4p": 27, "As 4s": 2, "Te 5s": 1, "the rest": 4}, "shares_of_the_lowest_empty_state_percent": {"Te 5p": 69, "As 4p": 15, "Te 5s": 10, "As 4s": 1, "the rest": 6}}, "ground_state": {"method": "r²SCAN+rVV10", "program": "our DFT code", "energy_above_hull_meV_per_atom": 6, "magnetic_order": "none"}, "notes_on_the_results": {"notes": ["The highest energy at which Cs 5p holds most of the states is −8.31 eV, with no empty range between that and the next filled states."]}, "run_times": {"this_property": ["Our DFT code, r²SCAN+rVV10 single point with density of states (24 atoms, 3×3×3 k-mesh, 6×6×6 k-mesh for the density of states): 3.1 min on 16 vCPUs (AMD EPYC)."]}}